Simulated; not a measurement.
{"formula": "Sr2MgPt7P3", "space_group": "I-4m2", "property": "Bader charges", "method": {"name": "r²SCAN, with Bader's analysis of the density", "program": "our DFT code", "known_error": "In our tests on over 100 crystals, our DFT code's and VASP's mean charges of an element differed by 0.01 e in the median, and by about 0.3 e at most, in perchlorates, where our DFT code's match a calculation with all the electrons."}, "notes": ["Sites are numbered by element in the order of the structure's list, and are given only where an element's atoms differ by 0.05 e or more.", "A Bader charge is not an oxidation state: in a salt it's usually smaller, and in an alloy it also counts how the atoms share the space.", "Our own script averages the atoms' charges, and gives any maximum of the density on a bond between two like atoms of a non-metal or metalloid to those atoms.", "Electrons between the atoms, as in an electride, count as an atom's unless the density has a maximum there.", "The values leave out spin–orbit coupling."], "values": {"mean_charges_e": {"Sr": 1.41, "Mg": 1.66, "Pt": -0.58, "P": -0.14}, "charges_of_unlike_sites_e": {"Pt1": -0.63, "Pt2": -0.7, "Pt3": -0.51, "Pt4": -0.51, "P1": -0.28, "P2": -0.07}, "mean_basin_volumes_Å3": {"Sr": 15.8, "Mg": 5.2, "Pt": 20.8, "P": 15.0}}, "structure": {"cell": {"a": 4.099, "c": 27.047}, "sites": [["Sr", "4e", 0, 0, 0.1649], ["Mg", "2a", 0, 0, 0], ["Pt", "2b", 0, 0, 0.5], ["Pt", "4e", 0, 0, 0.2931], ["Pt", "4f", 0, 0.5, 0.0714], ["Pt", "4f", 0, 0.5, 0.5726], ["P", "2c", 0, 0.5, 0.25], ["P", "4e", 0, 0, 0.3801]], "relaxed_in": "r²SCAN", "starting_structure": "a calculated one, made by putting other elements into a structure from the Materials Project or the Crystallography Open Database and relaxing it with the learned potential PET-OMat"}, "ground_state": {"method": "r²SCAN", "program": "our DFT code", "energy_above_hull_meV_per_atom": 0, "magnetic_order": "none"}, "run_times": {"this_property": ["Our DFT code, r²SCAN single point with Bader charges (13 atoms, 400 k-points): 61 s on 4 vCPUs (AMD EPYC)."]}}